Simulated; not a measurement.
{"formula": "Ti6Ir7Al16", "space_group": "Fm-3m", "property": "electron–phonon coupling and superconductivity", "method": {"name": "An attempt at harmonic phonons and their coupling to the electrons by linear response in r²SCAN, without spin–orbit coupling", "program": "dft", "known_error": "In our tests, several metals that have been made had an imaginary phonon in PBEsol, and of the 48 that didn't, three had one in r²SCAN."}, "structure": {"cell": {"a": 12.08}, "sites": [["Ti", "24e", 0.3226, 0, 0], ["Ir", "4a", 0, 0, 0], ["Ir", "24d", 0, 0.25, 0.25], ["Al", "32f", 0.1203, 0.1203, 0.1203], ["Al", "32f", 0.3417, 0.3417, 0.3417]], "relaxed_in": "r²SCAN", "starting_structure": "a calculated one from the Materials Project"}, "values": {"electron_phonon_coupling_lambda": null, "superconducting_temperature_K": null}, "ground_state": {"method": "r²SCAN", "program": "dft", "energy_above_hull_meV_per_atom": 33, "magnetic_order": "none"}, "notes_on_the_results": {"notes": ["No value is given. In r²SCAN it has an imaginary harmonic phonon, of 9.6i meV at q = (1, 0, 0) in the reciprocal axes of the cell that is given. The crystal may distort, or be held by its atoms' own motion, or the functional may be wrong. In that phonon, Ti has 90% of the atoms' mean square displacement. Of the mean square motion between Ti and its nearest neighbours (Al), nearly all is across the bonds. Spin–orbit coupling is left out, which may matter with Ir."]}, "run_times": {"this_property": ["r²SCAN single point (29 atoms, 3×3×3 k-mesh): 12 s on 4 vCPUs (Intel Xeon).", "r²SCAN single point (29 atoms, 6×6×6 k-mesh): 16 s on 16 vCPUs (Intel Xeon).", "r²SCAN relaxation (29 atoms, 5×5×5 k-mesh, 2 steps): 11 s on 16 vCPUs (Intel Xeon).", "r²SCAN DFPT electron–phonon coupling with its ground state, Boltzmann resistivity and Eliashberg equations, stopped early after an imaginary phonon (29 atoms, 108 k-points, 4-point q-mesh): 3.1 min on 60 vCPUs (Intel Xeon).", "Together these used 3.2 vCPU-hours."]}}